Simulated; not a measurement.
{"subject": "A step of wet etching: the Si–O bond of Si(OH)₂F–OSiH₃, attacked in water by NH₂OH, by its O, with 3 further water molecules", "context": "The cluster is a free molecule that stands for one site of SiO₂, with no lattice to hold it. The etchant is met in hydroxylamine strippers. Clusters and etchants are crossed systematically, so this needn't be a workable etch, and one step's rate isn't a film's etch rate.", "cluster_smiles": "O[Si:1](O)(F)[O:2][SiH3]", "etchant_smiles": "[OH:3]N", "numbered_atoms": "1 is the centre, 2 leaves it, and 3 or an atom like it attacks. Protons on N, O, S and halogens are free to move, so the names are of the starting forms.", "total_charge": 0, "method": {"search": "A learned potential (OrbMol-v2), with a correction for the solvent that we fitted to DFT, searched at random for the complexes, intermediates and saddles, with protons passing directly or by way of the other molecules. It kept only paths on which the named etchant breaks the named bond, though a water may bind the centre too, and which leave the cluster's other bonds whole. So an attack by another of the molecules, on another bond or on a capping group may be faster. Most of that search ran on a quicker network that we taught to copy the potential, which then refined the lowest. All structures are closed shells, so no path by way of radicals, or of the solid's own electrons and holes, was searched.", "structures_and_vibrations": "B3LYP-D4 in PySCF, in a C-PCM continuum of water with SMD's radii (but at least 2 Å for metals), then converged the lowest candidates, followed each saddle downhill to both its ends by relaxations in short steps, and gave the vibrations, by differences of its forces. Its basis is def2-SVP on H to F, and def2-TZVP on heavier atoms without the main groups' f functions, with diffuse functions on N, chalcogens and halogens. Every structure, vibration and energy here is from DFT or beyond. ", "energies": "Final energies are single points by PySCF, in the def2-TZVPD basis with density fitting, in SMD's continuum of water at 25 °C, with SMD18's radii for Br and I and at least 2 Å for each metal. Elements past Kr have def2's scalar-relativistic core potentials, and there is no other relativity, no spin–orbit coupling and no counterpoise correction. The second continuum is C-PCM, with 1.2 times the van der Waals radii (1.32 Å for H, and at least 2.4 Å for metals) and no surface tensions. The values in a vacuum are on the same structures. There most ions with two or more negative charges don't bind their last electrons, which only the basis holds in. CCSD(T) is a composite estimate of its basis limit in a vacuum, with ωB97M-V's solvation energy added: Hartree–Fock in quadruple zeta, MP2's correlation extrapolated from triple and quadruple zeta (both by PySCF), and Psi4's DLPNO-CCSD(T) less its local MP2 in triple zeta, with its normal cut-offs, but for a tight one on pairs and looser ones on triples. The bases are jun-cc-pV(n+d)Z for H, B to F and Al to Cl, cc-pwCVnZ for the d block, and aug-cc-pwCVnZ less its highest diffuse shell for the heavier p block, with core potentials from Cu on. The d block's outer cores and the heavier p block's d shells are correlated, and other cores are frozen. On 14 small reactions of ours, the local approximation was 0.014 eV (0.6% of their mean size) from canonical CCSD(T) on average, and at most 0.04 eV (3%), and bound every complex a little too weakly.", "charges_and_bond_orders": "Charges, Wiberg's bond orders (both in intrinsic atomic orbitals) and frontier levels are ωB97M-V's in SMD. Atoms are numbered by their lines in that point's own structure, and angles are in degrees.", "free_energies": "A free energy adds to each method's energy the zero-point and thermal terms of a rigid rotor and harmonic oscillator, with Grimme's free-rotor entropy for soft modes, at 1 mol/L. Each state is the lowest arrangement that was found for it, with no symmetry number or entropy of conformers, so values are for one bond. Changes of conformer and of hydrogen bonds, the moves of protons away from an intermediate's centre or within the reactants' and products' complexes, and a metal's uptake of water are all taken to be fast.", "barriers_and_rates": "The barrier is the largest rise in free energy along the path, from the separate reactants, their complex, or any intermediate that is reached before that rise's top. B3LYP-D4, with estimated thermal terms, judges which minima off the path are so reached. But where such a minimum seemed deep enough to raise the barrier, and its way in lay within about 30 kJ/mol of that top, ωB97M-V at 25 °C settles it for all methods. Every method's barrier is along the path that is lowest by ωB97M-V, which needn't be its own lowest. Rates are Eyring's, with no tunnelling or recrossing. The continuum is that of pure water at 25 °C at every temperature, which is a rough stand-in for a hot or concentrated bath, and its own entropy is counted in the energy. Bringing molecules together costs a gas's entropy here, so a barrier from the separate reactants probably grows too fast with temperature, by roughly 15 kJ/mol in 100 K, and these rates give no reliable activation energy."}, "known_errors": "These calculations missed their check against measurements, in every method. On 31 measured rates of molecules in water, ωB97M-V's barriers are 13 kJ/mol (17%) off on average, which is over a hundredfold in rate. It orders 49 of 53 clearly different pairs of molecules' rates rightly, but its differences are about as far off as the measured ones are large. Against 19 etch rates of Si, Ge and their compounds, each taken as one site's barrier, it's 27 kJ/mol (30%) off, and orders only 16 of 21 clear pairs rightly, so it doesn't predict selectivities. Its 22 activation energies are 30 kJ/mol (51%) too low on average. No molecule tested an oxidation, fluoride's attack on Si, or any bond of Si or Ge but Si–O, and nothing tested HfO₂, ZrO₂, a low-k film or any III–V compound but AlN. For Si–O bonds, ωB97M-V's barriers are 13 kJ/mol (19%) too high on average for four methylsiloxanes with H₃O⁺ and OH⁻, but 30 (30%) too low against six etch rates of silica. In our own tests, three new searches in place of the one, with an earlier and less thorough way of following them up, moved 102 barriers by 4 kJ/mol (6%) on average, 13 of them by over 10, and by at most 26. Converging and vibrating the structures again in a triple-zeta basis on every atom moved 21 smaller cases' barriers by 1.2 kJ/mol (1.4%) on average, and by at most 4. The forces leave out the grid's response. Adding it, on a finer grid, moved 34 structures' free energies by 0.3 kJ/mol on average (0.4% of a typical barrier), and by at most 3.", "separate_reactants": {"about": "The zero of every level is the cluster alone at 1 mol/L, and the etchant together with its waters at 1 mol/L, each in the continuum.", "cluster": {"centre": "Si2", "centre's_charge": 2.03, "centre's_neighbours": [{"atoms": "Si2–O5", "group": "O(Si), which leaves", "length_ang": 1.601, "bond_order": 0.75, "charge": -1.02, "hydrogen_bonds_accepted": 0}, {"atoms": "Si2–O1", "group": "OH", "length_ang": 1.622, "bond_order": 0.77, "charge": -0.91, "hydrogen_bonds_accepted": 0, "angle_from_the_leaving_atom": 113}, {"atoms": "Si2–O3", "group": "OH", "length_ang": 1.62, "bond_order": 0.77, "charge": -0.91, "hydrogen_bonds_accepted": 0, "angle_from_the_leaving_atom": 109}, {"atoms": "Si2–F4", "group": "F", "length_ang": 1.611, "bond_order": 0.62, "charge": -0.59, "hydrogen_bonds_accepted": 0, "angle_from_the_leaving_atom": 107}], "highest_filled_eV": -11.373, "lowest_empty_eV": 0.613, "imaginary_modes_counted_as_real_per_cm": ["38i"]}, "etchant_with_its_waters": {"molecules": "H₃NO + 3 H₂O", "highest_filled_eV": -10.059}}, "mechanism": "associative: the centre takes a new group, and the bond breaks afterwards", "lowest_path_found": [{"point": "the reactants' complex", "molecules": "Si₂H₅O₃F + H₃NO + 3 H₂O", "free_energy_at_25_C_kJ_per_mol": {"ωB97M-V": 17.7, "PBE0-D3(BJ)": 5.6, "r²SCAN-D4": 4.8, "LC-ωPBE-D3(BJ)": 13.1, "CCSD(T)": 23.0, "ωB97M-V in C-PCM": 24.1}, "energy_without_thermal_terms_by_ωB97M-V_kJ_per_mol": -46.5, "centre": "Si2", "centre's_charge": 1.99, "centre's_neighbours": [{"atoms": "Si2–O5", "group": "O(Si), which leaves", "length_ang": 1.625, "bond_order": 0.71, "charge": -1.03, "hydrogen_bonds_accepted": 0}, {"atoms": "Si2–O1", "group": "OH", "length_ang": 1.606, "bond_order": 0.83, "charge": -0.97, "hydrogen_bonds_accepted": 0, "angle_from_the_leaving_atom": 112}, {"atoms": "Si2–O3", "group": "OH", "length_ang": 1.618, "bond_order": 0.79, "charge": -0.94, "hydrogen_bonds_accepted": 0, "angle_from_the_leaving_atom": 110}, {"atoms": "Si2–F4", "group": "F", "length_ang": 1.614, "bond_order": 0.61, "charge": -0.59, "hydrogen_bonds_accepted": 0, "angle_from_the_leaving_atom": 107}], "imaginary_modes_counted_as_real_per_cm": ["16i"]}, {"point": "saddle 1", "what": "Between the two ends of its descents, Si2–O7 forms.", "unstable_mode_per_cm": "82i", "that_mode_mostly_changes": ["Si2–O7"], "free_energy_at_25_C_kJ_per_mol": {"ωB97M-V": 38.2, "PBE0-D3(BJ)": 36.5, "r²SCAN-D4": 31.0, "LC-ωPBE-D3(BJ)": 39.5, "CCSD(T)": 44.7, "ωB97M-V in C-PCM": 42.0}, "energy_without_thermal_terms_by_ωB97M-V_kJ_per_mol": -26.6, "centre": "Si2", "centre's_charge": 1.97, "centre's_neighbours": [{"atoms": "Si2–O5", "group": "O(Si), which leaves", "length_ang": 1.627, "bond_order": 0.71, "charge": -1.03, "hydrogen_bonds_accepted": 0}, {"atoms": "Si2–O1", "group": "OH", "length_ang": 1.634, "bond_order": 0.76, "charge": -0.92, "hydrogen_bonds_accepted": 0, "angle_from_the_leaving_atom": 115}, {"atoms": "Si2–O3", "group": "OH", "length_ang": 1.619, "bond_order": 0.79, "charge": -0.93, "hydrogen_bonds_accepted": 0, "angle_from_the_leaving_atom": 114}, {"atoms": "Si2–F4", "group": "F", "length_ang": 1.628, "bond_order": 0.59, "charge": -0.6, "hydrogen_bonds_accepted": 0, "angle_from_the_leaving_atom": 104}, {"atoms": "Si2–O7", "group": "O(N)", "length_ang": 2.629, "bond_order": 0.11, "charge": -0.69, "hydrogen_bonds_accepted": 1, "angle_from_the_leaving_atom": 80}]}, {"point": "intermediate 1", "what": "an adduct", "molecules": "Si₂H₈NO₄F + 3 H₂O", "free_energy_at_25_C_kJ_per_mol": {"ωB97M-V": 14.0, "PBE0-D3(BJ)": 15.3, "r²SCAN-D4": 9.3, "LC-ωPBE-D3(BJ)": 14.0, "CCSD(T)": 18.7, "ωB97M-V in C-PCM": 22.4}, "energy_without_thermal_terms_by_ωB97M-V_kJ_per_mol": -57.6, "centre": "Si2", "centre's_charge": 1.9, "centre's_neighbours": [{"atoms": "Si2–O5", "group": "O(Si), which leaves", "length_ang": 1.673, "bond_order": 0.65, "charge": -1.03, "hydrogen_bonds_accepted": 0}, {"atoms": "Si2–O1", "group": "OH", "length_ang": 1.667, "bond_order": 0.71, "charge": -0.92, "hydrogen_bonds_accepted": 0, "angle_from_the_leaving_atom": 122}, {"atoms": "Si2–O3", "group": "OH", "length_ang": 1.655, "bond_order": 0.74, "charge": -0.93, "hydrogen_bonds_accepted": 0, "angle_from_the_leaving_atom": 117}, {"atoms": "Si2–F4", "group": "F", "length_ang": 1.699, "bond_order": 0.5, "charge": -0.64, "hydrogen_bonds_accepted": 0, "angle_from_the_leaving_atom": 92}, {"atoms": "Si2–O7", "group": "O(N)", "length_ang": 1.892, "bond_order": 0.43, "charge": -0.61, "hydrogen_bonds_accepted": 1, "angle_from_the_leaving_atom": 87}]}, {"point": "saddle 2", "what": "Between the two ends of its descents, H20 moves from O9 to O5.", "unstable_mode_per_cm": "527i", "that_mode_mostly_changes": ["O5–H20", "O9–H20"], "free_energy_at_25_C_kJ_per_mol": {"ωB97M-V": 69.1, "PBE0-D3(BJ)": 68.2, "r²SCAN-D4": 56.8, "LC-ωPBE-D3(BJ)": 67.7, "CCSD(T)": 80.0, "ωB97M-V in C-PCM": 77.7}, "energy_without_thermal_terms_by_ωB97M-V_kJ_per_mol": 6.5, "centre": "Si2", "centre's_charge": 1.9, "centre's_neighbours": [{"atoms": "Si2–O5", "group": "O(Si), which leaves", "length_ang": 1.821, "bond_order": 0.44, "charge": -0.91, "hydrogen_bonds_accepted": 1}, {"atoms": "Si2–O1", "group": "OH", "length_ang": 1.669, "bond_order": 0.7, "charge": -0.9, "hydrogen_bonds_accepted": 0, "angle_from_the_leaving_atom": 87}, {"atoms": "Si2–O3", "group": "OH", "length_ang": 1.667, "bond_order": 0.71, "charge": -0.92, "hydrogen_bonds_accepted": 0, "angle_from_the_leaving_atom": 89}, {"atoms": "Si2–F4", "group": "F", "length_ang": 1.71, "bond_order": 0.51, "charge": -0.64, "hydrogen_bonds_accepted": 0, "angle_from_the_leaving_atom": 178}, {"atoms": "Si2–O7", "group": "O(N)", "length_ang": 1.691, "bond_order": 0.65, "charge": -0.66, "hydrogen_bonds_accepted": 0, "angle_from_the_leaving_atom": 86}], "other_changing_bonds": [{"atoms": "O5–H20", "length_ang": 1.213, "bond_order": 0.4}, {"atoms": "O9–H20", "length_ang": 1.201, "bond_order": 0.42}]}, {"point": "intermediate 2", "what": "an adduct", "molecules": "Si₂H₈NO₄F + 3 H₂O", "free_energy_at_25_C_kJ_per_mol": {"ωB97M-V": 67.0, "PBE0-D3(BJ)": 69.6, "r²SCAN-D4": 60.5, "LC-ωPBE-D3(BJ)": 67.9, "CCSD(T)": 75.3, "ωB97M-V in C-PCM": 72.1}, "energy_without_thermal_terms_by_ωB97M-V_kJ_per_mol": 1.6, "centre": "Si2", "centre's_charge": 1.91, "centre's_neighbours": [{"atoms": "Si2–O5", "group": "OH(Si), which leaves", "length_ang": 1.873, "bond_order": 0.39, "charge": -0.85, "hydrogen_bonds_accepted": 0}, {"atoms": "Si2–O1", "group": "OH", "length_ang": 1.662, "bond_order": 0.71, "charge": -0.9, "hydrogen_bonds_accepted": 0, "angle_from_the_leaving_atom": 85}, {"atoms": "Si2–O3", "group": "OH", "length_ang": 1.66, "bond_order": 0.72, "charge": -0.92, "hydrogen_bonds_accepted": 0, "angle_from_the_leaving_atom": 88}, {"atoms": "Si2–F4", "group": "F", "length_ang": 1.694, "bond_order": 0.53, "charge": -0.63, "hydrogen_bonds_accepted": 0, "angle_from_the_leaving_atom": 178}, {"atoms": "Si2–O7", "group": "O(N)", "length_ang": 1.684, "bond_order": 0.66, "charge": -0.66, "hydrogen_bonds_accepted": 0, "angle_from_the_leaving_atom": 85}]}, {"point": "saddle 3", "what": "Between the two ends of its descents, Si2–O5 breaks.", "unstable_mode_per_cm": "148i", "that_mode_mostly_changes": ["Si2–O5"], "free_energy_at_25_C_kJ_per_mol": {"ωB97M-V": 72.9, "PBE0-D3(BJ)": 79.9, "r²SCAN-D4": 70.3, "LC-ωPBE-D3(BJ)": 80.6, "CCSD(T)": 81.7, "ωB97M-V in C-PCM": 77.1}, "energy_without_thermal_terms_by_ωB97M-V_kJ_per_mol": 6.9, "centre": "Si2", "centre's_charge": 1.94, "centre's_neighbours": [{"atoms": "Si2–O5", "group": "OH(Si), which leaves", "length_ang": 2.287, "bond_order": 0.19, "charge": -0.87, "hydrogen_bonds_accepted": 0}, {"atoms": "Si2–O1", "group": "OH", "length_ang": 1.64, "bond_order": 0.74, "charge": -0.9, "hydrogen_bonds_accepted": 0, "angle_from_the_leaving_atom": 78}, {"atoms": "Si2–O3", "group": "OH", "length_ang": 1.621, "bond_order": 0.8, "charge": -0.92, "hydrogen_bonds_accepted": 0, "angle_from_the_leaving_atom": 86}, {"atoms": "Si2–F4", "group": "F", "length_ang": 1.65, "bond_order": 0.56, "charge": -0.62, "hydrogen_bonds_accepted": 0, "angle_from_the_leaving_atom": 177}, {"atoms": "Si2–O7", "group": "O(N)", "length_ang": 1.665, "bond_order": 0.67, "charge": -0.66, "hydrogen_bonds_accepted": 0, "angle_from_the_leaving_atom": 80}]}, {"point": "the products' complex", "molecules": "SiH₆NO₄F + SiH₄O + 2 H₂O", "free_energy_at_25_C_kJ_per_mol": {"ωB97M-V": 18.7, "PBE0-D3(BJ)": 22.8, "r²SCAN-D4": 15.8, "LC-ωPBE-D3(BJ)": 17.8, "CCSD(T)": 26.4, "ωB97M-V in C-PCM": 30.8}, "energy_without_thermal_terms_by_ωB97M-V_kJ_per_mol": -54.1, "centre": "Si2", "centre's_charge": 1.91, "centre's_neighbours": [{"atoms": "Si2–O5", "group": "OH(Si), which leaves", "length_ang": 3.799, "bond_order": 0, "charge": -0.94, "hydrogen_bonds_accepted": 0}, {"atoms": "Si2–O1", "group": "OH", "length_ang": 1.663, "bond_order": 0.71, "charge": -0.92, "hydrogen_bonds_accepted": 0}, {"atoms": "Si2–O3", "group": "OH", "length_ang": 1.671, "bond_order": 0.7, "charge": -0.92, "hydrogen_bonds_accepted": 0}, {"atoms": "Si2–F4", "group": "F", "length_ang": 1.709, "bond_order": 0.51, "charge": -0.65, "hydrogen_bonds_accepted": 0}, {"atoms": "Si2–O7", "group": "O(N)", "length_ang": 1.828, "bond_order": 0.45, "charge": -0.59, "hydrogen_bonds_accepted": 1}, {"atoms": "Si2–O11", "group": "OH", "length_ang": 1.684, "bond_order": 0.66, "charge": -0.88, "hydrogen_bonds_accepted": 1}], "imaginary_modes_counted_as_real_per_cm": ["26i"]}], "barrier": {"at_25_C_kJ_per_mol": {"ωB97M-V": 72.9, "PBE0-D3(BJ)": 79.9, "r²SCAN-D4": 70.3, "LC-ωPBE-D3(BJ)": 80.6, "CCSD(T)": 81.7, "ωB97M-V in C-PCM": 77.7}, "range_over_the_methods_kJ_per_mol": 11.4, "that_range_as_percent_of_ωB97M-V's_barrier": 16, "by_ωB97M-V_it_runs": "from the separate reactants to saddle 3", "its_parts_by_ωB97M-V_kJ_per_mol": {"energy_in_a_vacuum": 2.3, "the_continuum": 4.6, "zero_point_energy": 8.4, "thermal_enthalpy": -2.9, "minus_T_times_entropy": 60.5}, "the_same_rise_by_the_structures'_B3LYP-D4_kJ_per_mol": 79.0}, "rates": [{"celsius": 25, "barrier_by_ωB97M-V_kJ_per_mol": 72.9, "log10_of_the_rate_per_second_with_1_mol_per_L_of_etchant": {"ωB97M-V": 0.0, "PBE0-D3(BJ)": -1.2, "r²SCAN-D4": 0.5, "LC-ωPBE-D3(BJ)": -1.3, "CCSD(T)": -1.5, "ωB97M-V in C-PCM": -0.8}, "log10_of_the_dilute_rate_constant_from_the_separate_reactants_by_ωB97M-V_L_per_mol_s": 0.0}, {"celsius": 80, "barrier_by_ωB97M-V_kJ_per_mol": 84.0, "log10_of_the_rate_per_second_with_1_mol_per_L_of_etchant": {"ωB97M-V": 0.4, "PBE0-D3(BJ)": -0.6, "r²SCAN-D4": 0.8, "LC-ωPBE-D3(BJ)": -0.7, "CCSD(T)": -0.8, "ωB97M-V in C-PCM": -0.4}}], "another_path": {"mechanism": "associative: the centre takes a new group, and the bond breaks afterwards", "points": ["the reactants' complex", "saddle 1", "intermediate 1", {"point": "saddle 4", "what": "Between the two ends of its descents, Si2–O5 breaks.", "unstable_mode_per_cm": "126i", "that_mode_mostly_changes": ["Si2–O5"], "free_energy_at_25_C_kJ_per_mol": {"ωB97M-V": 83.1, "PBE0-D3(BJ)": 79.0, "r²SCAN-D4": 73.4, "LC-ωPBE-D3(BJ)": 81.6, "CCSD(T)": 89.1, "ωB97M-V in C-PCM": 91.1}, "energy_without_thermal_terms_by_ωB97M-V_kJ_per_mol": 19.9, "centre": "Si2", "centre's_charge": 1.95, "centre's_neighbours": [{"atoms": "Si2–O5", "group": "O(Si), which leaves", "length_ang": 2.412, "bond_order": 0.18, "charge": -1.04, "hydrogen_bonds_accepted": 2}, {"atoms": "Si2–O1", "group": "OH", "length_ang": 1.632, "bond_order": 0.78, "charge": -0.9, "hydrogen_bonds_accepted": 0, "angle_from_the_leaving_atom": 78}, {"atoms": "Si2–O3", "group": "OH", "length_ang": 1.614, "bond_order": 0.79, "charge": -0.93, "hydrogen_bonds_accepted": 0, "angle_from_the_leaving_atom": 86}, {"atoms": "Si2–F4", "group": "F", "length_ang": 1.632, "bond_order": 0.57, "charge": -0.61, "hydrogen_bonds_accepted": 0, "angle_from_the_leaving_atom": 170}, {"atoms": "Si2–O7", "group": "O(N)", "length_ang": 1.694, "bond_order": 0.65, "charge": -0.62, "hydrogen_bonds_accepted": 0, "angle_from_the_leaving_atom": 82}]}, "the products' complex"], "barrier_at_25_C_kJ_per_mol": {"ωB97M-V": 83.1, "PBE0-D3(BJ)": 79.0, "r²SCAN-D4": 73.4, "LC-ωPBE-D3(BJ)": 81.6, "CCSD(T)": 89.1, "ωB97M-V in C-PCM": 91.1}}, "net_reaction": {"about": "That bond's reaction with the neutral reagent, between separate molecules in the continuum with no explicit water, each at 1 mol/L but for water, which is pure. Against eight measured equilibria, ωB97M-V's net reactions are 28 kJ/mol (109%) too favourable for the four in which HF replaces a borate's OH, and 6 (47%) off on average for the rest.", "smiles": "NO + O[Si](O)(F)O[SiH3] >> NO[Si](O)(O)F + O[SiH3]", "free_energy_at_25_C_kJ_per_mol": {"ωB97M-V": 19.0, "PBE0-D3(BJ)": 20.8, "r²SCAN-D4": 17.4, "LC-ωPBE-D3(BJ)": 22.9, "CCSD(T)": 20.1, "ωB97M-V in C-PCM": 22.5}, "energy_without_thermal_terms_by_ωB97M-V_kJ_per_mol": 20.4}, "starts_in_the_search": 9709, "series": ["Si–OSiH₃, with OH or F on the centre, in which what changes is the number of F groups on the centre", "Si(OH)₂F–OSiH₃ with each etchant"], "structures_ang": {"the separate cluster": ["O -0.941 -0.602 2.108", "Si -0.196 0.343 1.020", "O 1.367 0.497 1.417", "F -0.907 1.789 1.046", "O -0.298 -0.211 -0.478", "Si 0.208 -0.415 -2.037", "H -1.900 -0.738 2.070", "H 1.624 0.772 2.311", "H -0.472 0.583 -2.893", "H -0.159 -1.785 -2.459", "H 1.676 -0.231 -2.105"], "the reactants' complex": ["O -1.198 0.381 1.739", "Si -0.129 -0.771 2.071", "O 1.420 -0.313 2.170", "F -0.481 -1.285 3.559", "O -0.280 -2.057 1.088", "Si -1.282 -2.966 0.148", "O -1.372 1.639 -0.444", "N -1.416 0.807 -1.561", "O 1.070 -0.446 -1.845", "O 2.421 0.978 0.070", "O 0.846 3.084 -0.353", "H -1.255 0.860 0.821", "H 1.839 0.173 1.406", "H -2.305 -2.097 -0.485", "H -0.460 -3.615 -0.898", "H -1.947 -3.997 0.979", "H -2.185 0.124 -1.483", "H -0.515 0.275 -1.686", "H -1.584 1.358 -2.415", "H 1.646 -0.012 -1.171", "H 1.147 -1.396 -1.674", "H 1.927 1.839 -0.051", "H 3.366 1.187 0.018", "H 0.742 3.683 0.402", "H -0.016 2.569 -0.404"], "saddle 1": ["O -1.186 0.573 2.535", "Si -0.447 -0.704 1.832", "O 1.093 -0.557 1.357", "F -0.302 -1.670 3.135", "O -1.374 -1.554 0.800", "Si -2.134 -3.001 0.560", "O -0.873 1.107 -0.026", "N -1.038 0.496 -1.257", "O 1.641 -0.362 -1.277", "O 0.997 2.945 0.094", "O 2.987 1.963 -1.446", "H -1.466 1.224 1.867", "H 1.302 -0.454 0.392", "H -3.189 -3.194 1.583", "H -2.738 -2.960 -0.790", "H -1.153 -4.110 0.643", "H -1.392 1.151 -1.970", "H -1.708 -0.285 -1.186", "H -0.128 0.102 -1.582", "H 2.090 -1.123 -1.674", "H 2.221 0.429 -1.439", "H 0.287 2.229 0.027", "H 1.270 2.941 1.024", "H 2.952 2.408 -2.307", "H 2.289 2.407 -0.892"], "intermediate 1": ["O -1.466 0.571 2.184", "Si -0.476 -0.477 1.348", "O 1.150 -0.185 1.238", "F -0.262 -1.412 2.750", "O -1.077 -1.786 0.497", "Si -1.286 -3.385 0.842", "O -0.870 0.578 -0.173", "N -0.800 -0.026 -1.425", "O 1.781 0.240 -2.398", "O 2.248 1.900 -0.302", "O -0.133 3.212 -0.339", "H -1.891 1.249 1.639", "H 1.469 0.520 0.637", "H -2.266 -3.573 1.939", "H -1.812 -4.021 -0.390", "H -0.004 -4.031 1.211", "H -1.456 0.446 -2.061", "H -1.081 -1.017 -1.321", "H 0.177 0.026 -1.830", "H 2.295 -0.575 -2.287", "H 2.104 0.848 -1.689", "H 1.504 2.552 -0.290", "H 3.042 2.373 -0.012", "H -0.385 3.673 0.476", "H -0.504 2.301 -0.246"], "saddle 2": ["O -2.222 1.375 1.182", "Si -1.220 0.246 0.468", "O -1.339 -0.101 -1.159", "F -2.249 -1.046 0.910", "O -0.114 1.633 0.054", "Si -0.347 3.267 0.318", "O 0.090 -0.372 1.341", "N 0.139 -1.755 1.711", "O 1.958 0.964 -0.988", "O 0.416 -3.110 -0.636", "O 1.667 -1.300 -2.185", "H -3.028 1.018 1.580", "H -1.867 -0.890 -1.349", "H -0.409 3.580 1.762", "H 0.850 3.916 -0.269", "H -1.557 3.757 -0.377", "H 2.636 0.858 -0.300", "H -0.671 -1.939 2.311", "H 0.962 -1.809 2.317", "H 0.928 1.288 -0.464", "H 1.859 0.053 -1.445", "H 0.275 -2.669 0.261", "H -0.475 -3.277 -0.979", "H 1.207 -1.983 -1.619", "H 2.510 -1.701 -2.445"], "intermediate 2": ["O -2.237 1.374 1.119", "Si -1.250 0.216 0.450", "O -1.307 -0.114 -1.176", "F -2.271 -1.064 0.883", "O -0.127 1.657 0.040", "Si -0.351 3.295 0.398", "O 0.062 -0.351 1.341", "N 0.135 -1.729 1.726", "O 1.990 1.008 -1.106", "O 0.386 -3.153 -0.594", "O 1.700 -1.402 -2.198", "H -3.053 1.051 1.526", "H -1.806 -0.913 -1.399", "H -0.417 3.500 1.858", "H 0.861 3.945 -0.150", "H -1.553 3.811 -0.283", "H 2.715 0.960 -0.463", "H -0.648 -1.908 2.364", "H 0.981 -1.767 2.301", "H 0.776 1.378 -0.439", "H 1.909 0.087 -1.493", "H 0.253 -2.686 0.288", "H -0.507 -3.307 -0.937", "H 1.226 -2.056 -1.617", "H 2.533 -1.831 -2.441"], "saddle 3": ["O 0.521 -2.579 -0.997", "Si -0.153 -1.683 0.200", "O -1.505 -0.830 -0.067", "F -0.842 -2.876 1.109", "O 0.903 -0.081 -1.044", "Si 1.277 -0.187 -2.664", "O 0.958 -1.135 1.313", "N 0.505 -0.917 2.661", "O -1.762 1.458 -1.505", "O 0.332 2.236 0.100", "O -0.727 1.543 2.476", "H 0.372 -3.536 -0.943", "H -1.535 -0.010 -0.623", "H 0.133 -0.734 -3.428", "H 2.462 -1.055 -2.843", "H 1.585 1.182 -3.144", "H 0.957 2.970 0.192", "H 0.164 -1.819 3.013", "H 1.374 -0.734 3.171", "H -1.100 1.989 -1.010", "H -2.616 1.876 -1.320", "H -0.025 2.041 1.011", "H 0.792 0.820 -0.625", "H -0.386 0.613 2.615", "H -1.684 1.447 2.351"], "the products' complex": ["O -0.246 -1.980 1.446", "Si 0.508 -0.583 1.944", "O 2.172 -0.428 1.952", "F 0.442 -1.014 3.596", "O -2.369 1.416 0.474", "Si -2.451 0.640 -0.980", "O 0.532 -0.163 0.165", "N 1.245 0.979 -0.182", "O 0.490 -1.832 -2.045", "O 1.508 0.585 -2.910", "O -0.389 0.819 2.198", "H -0.508 -2.565 2.170", "H 2.587 -0.498 2.824", "H -1.360 1.055 -1.896", "H -3.748 1.043 -1.576", "H -2.422 -0.837 -0.833", "H -0.427 -2.036 -2.287", "H 1.374 0.976 -1.232", "H 0.739 1.832 0.104", "H -1.630 1.200 1.100", "H 2.169 0.974 0.282", "H 0.426 -1.364 -1.182", "H 1.107 -0.314 -2.821", "H 0.870 1.096 -3.431", "H -0.621 1.001 3.120"], "saddle 4": ["O -1.721 0.638 2.372", "Si -1.676 -0.121 0.929", "O -1.083 -1.623 0.904", "F -3.286 -0.316 0.739", "O 0.615 0.594 1.171", "Si 1.779 -0.463 1.579", "O -1.550 0.761 -0.512", "N -0.334 1.199 -1.044", "O 0.788 3.202 1.860", "O 0.165 -0.637 -3.108", "O -0.320 -2.740 -1.361", "H -0.834 0.922 2.652", "H -0.806 -2.046 0.039", "H 3.059 0.251 1.863", "H 2.067 -1.446 0.495", "H 1.437 -1.238 2.806", "H 0.769 2.238 1.620", "H 0.385 1.066 -0.239", "H -0.106 0.614 -1.882", "H 1.655 3.514 1.563", "H -0.441 2.186 -1.311", "H 1.053 -0.637 -3.499", "H -0.444 -0.596 -3.863", "H -1.020 -3.289 -1.746", "H -0.151 -2.033 -2.027"]}, "run_times": ["search by a learned potential (OrbMol-v2) plus a model of solvation (25 atoms): 678 s on 32 vCPUs (AMD EPYC).", "convergence of saddles, with the descents to their ends, by B3LYP-D4 in C-PCM water, in PySCF, 4 runs (25 atoms): 447 to 692 s each on 8 vCPUs (AMD EPYC, Intel Xeon).", "relaxation of the lowest candidates by B3LYP-D4 in C-PCM water, in PySCF, 4 runs (25 atoms): 334 to 431 s each on 8 vCPUs (AMD EPYC, Intel Xeon).", "vibrations by B3LYP-D4 in C-PCM water, in PySCF, 8 runs (25 atoms): 534 to 1,162 s each on 16 vCPUs (AMD EPYC, Intel Xeon).", "search by a learned potential (OrbMol-v2) plus a model of solvation, 2 runs (11 to 14 atoms): 97 to 363 s each on 16 vCPUs (AMD EPYC).", "relaxation of the lowest candidates by B3LYP-D4 in C-PCM water, in PySCF, 5 runs (5 to 14 atoms): 17 to 236 s each on 4 vCPUs (AMD EPYC).", "vibrations by B3LYP-D4 in C-PCM water, in PySCF, 5 runs (5 to 14 atoms): 15 to 245 s each on 4 vCPUs (AMD EPYC, Intel Xeon).", "search by a learned potential (OrbMol-v2) plus a model of solvation, 3 runs (5 to 10 atoms): 18 to 195 s each on 4 vCPUs (AMD EPYC).", "def2-TZVPD single points in PySCF, in four functionals in SMD water, and in ωB97M-V also in C-PCM and a vacuum, 13 runs (5 to 25 atoms): 28 to 913 s each on 4 vCPUs (AMD EPYC, Intel Xeon)."]}